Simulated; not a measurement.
{"formula": "Ba4SrO5", "space_group": "I4/m", "property": "point defect", "of": {"defect": "N on O's site", "site": ["O", "2b", 0, 0, 0.5]}, "method": {"name": "r²SCAN supercell at one k-point, searched from several starting structures in PBEsol, relaxed in VASP, given its energies by single points in our DFT code, corrected for its size, and set against HSE06's band edges", "program": "VASP 6.6.1 for the supercells' structures, with our DFT code for their energies, our DFT code for the band edges and the permittivity, and pydefect 0.10.1 for the correction", "known_error": "Twenty-four acceptors' levels were 0.26 eV from measured ones on average, and mostly too deep; formation energies were 0.5 eV off for Schottky and Frenkel pairs, nearly all in halides, and a like calculation of neutral oxygen vacancies was 0.8 eV off. All those tests but the oxygen vacancies' had VASP's energies for the supercells, and not our DFT code's. The cells weren't relaxed again in our DFT code, which would usually change the energies only slightly. A capture's relaxation and emission peak are more sensitive to that."}, "notes": ["The remaining notes are on the crystal's structure and ground state.", "The gap in r²SCAN is typically 20 to 30% too narrow, by our tests."], "caution": "Some of these results are doubtful; see the notes after them.", "structure": {"cell": {"a": 8.648, "c": 5.472}, "sites": [["Ba", "8h", 0.2024, 0.3985, 0], ["Sr", "2a", 0, 0, 0], ["O", "2b", 0, 0, 0.5], ["O", "8h", 0.0953, 0.7137, 0]], "relaxed_in": "r²SCAN", "starting_structure": "a calculated one from the Alexandria database"}, "values": {"host_band_gap_eV": 3.49, "stable_charges": null, "transition_levels": [{"charges": "+3/+1", "above_valence_band_eV": null, "below_conduction_band_eV": null}, {"charges": "+1/0", "above_valence_band_eV": null, "below_conduction_band_eV": null}, {"charges": "0/-1", "above_valence_band_eV": 2.23, "below_conduction_band_eV": 1.26}], "formation_energy_with_fermi_level_at_valence_band_top_eV": {"+3": null, "+2": null, "+1": null, "0": 1.12, "-1": 3.35}, "formation_energy_with_fermi_level_in_mid_gap_eV": 1.12, "growth_for_these_energies": {"favours_the_defect": "most", "chemical_potentials_from_elements_at_0_K_eV": {"N": -1.03, "O": -5.13}, "in_equilibrium_with": ["the phases into which the crystal would decompose, in its place", "N₂ gas at 1000 K and 1 bar", "solid SrO from the Materials Project", "solid Ba₁₂N₇ from our own calculations"]}, "unpaired_electrons": {"+3": null, "+1": 0, "0": 1, "-1": 0}, "capture_of_a_carrier": {"charge_before": -1, "captures": "hole", "zero_phonon_line_eV": 2.23, "relaxation_energy_eV": 0.79, "mean_phonon_energy_meV": 34, "huang_rhys_factor": 22.9, "classical_barrier_to_nonradiative_capture_eV": 0.67, "emission_peak_if_radiative_eV": 1.45, "emission_width_at_300_K_eV": 0.51}}, "ground_state": {"method": "r²SCAN", "program": "our DFT code", "energy_above_hull_meV_per_atom": 15, "magnetic_order": "none"}, "notes_on_the_results": {"notes": ["Charges from +3 to −1 were calculated, in a supercell of 50 atoms whose images lie 10.2 Å apart. There, at one mean-value k-point, away from Γ, VASP relaxed 19 defect structures with PBEsol, and then, with r²SCAN, the best at each charge that the defect held. A relaxation stops, often at its first step in the second functional, once it is predicted to gain under 4 meV more in the first or 8 meV in the second, and that gain is counted. One that runs out of steps may have up to 50 meV left. The size correction (after Kumagai and Oba) uses a static permittivity of 44 to 67 by axis. Of two sites it is on the one that is lowest at a charge of −1, by 0.02 eV in PBEsol. Its other charges were started only there, and on another site its levels may differ.", "Aligned by the mean electrostatic potential, HSE06's valence-band top lies 0.73 eV below r²SCAN's, and its conduction-band bottom 0.29 eV above r²SCAN's, whose gap is 2.47 eV with the supercell's settings. Unless it is said below, a deep level stays put while those edges move, so its depth changes by that edge's shift.", "The formation energies and levels are from single points in our DFT code with r²SCAN, at the same k-point, on the structures that VASP relaxed: the perfect cell's and the defect's at charges of +3, +2, +1, 0 and −1. The elements' energies are our DFT code's too, as the chemical potentials are. The structures, the spins, the orbitals that decide which states count and the relaxation that follows a capture are VASP's. So are r²SCAN's own gap and band edges above.", "At a charge of −1, it has 2 Sr at 2.68 Å and 4 Ba at 2.71 Å, where O had 4 Ba at 2.72 Å and 2 Sr at 2.74 Å. At a charge of 0, with one unpaired electron and 79% of the atoms' spin on one N, it has 4 Ba at 2.69 to 2.81 Å and 2 Sr at 2.79 Å, where O had 4 Ba at 2.72 Å and 2 Sr at 2.74 Å. At a charge of +3, with two unpaired electrons and 88% of the atoms' spin on one N and one O, it has 1 O at 1.27 Å, 1 Sr at 2.51 Å and 3 Ba at 2.90 Å, where O had 4 Ba at 2.72 Å and 2 Sr at 2.74 Å (of which 1 Ba is now 2.94 Å away and 1 Sr is now 3.62 Å away), and lies 0.5 Å off the site, and one O atom has moved 3.1 Å towards the defect's site.", "These energies put the crystal 15 meV per atom above its competing phases of other formulas, which is within the functional's error, so it is taken as level with them, which narrows the chemical potentials' range or fixes them.", "At a charge of −1 the defect can capture a hole from the valence-band top, which frees 2.23 eV. The atoms then move, by 2.8 amu^½ Å in mass-weighted distance, and give 0.79 eV to phonons, so the emission peaks at 1.45 eV. Of that relaxation, 0.44 eV is the correction for the cell's size, mostly for the ions' polarisation beyond it. The motion and its forces are only those within the cell. By the forces that set off that motion, the phonons' mean energy is 34 meV, and so the Huang–Rhys factor is 23. That makes the band 0.39 eV wide at half its height in the cold, and 0.51 eV at 300 K. The two states' parabolas cross 0.67 eV up, which is the classical barrier to capture without light. Any error in HSE06's gap passes into these energies. Stiff modes rule the phonons' mean energy, so the Huang–Rhys factor is a lower bound. In our tests in GaN, this method's emission peaks were 0.15 to 0.9 eV too low.", "The closed shell at a charge of +1 came out unstable beside a stable open one, from whose structure it wasn't started. So a lower form or spin of it may have been missed, and its energy and levels aren't settled.", "These numbers aren't settled, and are only for information. With the Fermi level at the valence-band top, the formation energy came out at 0.51 eV at a charge of +1.", "N₂ and O₂ are taken as no richer than at 1000 K and 1 bar, and all else is at 0 K. With the Fermi level near enough to the valence-band top, or less than 0.13 eV below the conduction-band bottom, its energy is below zero, so it would form until it had pushed the Fermi level back.", "Its structure at a charge of +1 isn't described here, and may differ by bonds that are broken or made. No charge more positive than +3 was calculated, though it may reach one, so a level may be missing, and the formation energy too high. Each charge's spin was chosen in PBEsol, at a k-point that splits degenerate levels, so a higher one may be the true one. Only the nearest neighbours are listed, so longer bonds may be left out. HSE06 often makes so wide a gap too narrow, by a few tenths of an eV or, in the widest, by over 2 eV, so levels may lie further from one edge or both than is given, and one just inside the true gap may be missed. The edges' error also passes into the formation energies of charged states, and of those with a shallow or localised carrier.", "With two or more holes, this defect may have a lower structure than the search found, since the atoms around it can then bond or move in more ways than were tried. So the values that this is likeliest to change aren't given, and the others are for the structures that were found."]}, "run_times": {"this_property": ["Our DFT code, r²SCAN single point, 7 runs: from 5 s (10 atoms, 45 k-points) to 47 s (50 atoms, 1 k-point, charged cell) on 4 vCPUs, summing to 3.5 min.", "Our DFT code, HSE06 single point with band energies (10 atoms, 45 k-points, bands at 2 k-points): 31 s on 16 vCPUs (AMD EPYC).", "Our DFT code, r²SCAN single point with band energies (10 atoms, 6×6×6 k-mesh, bands at 4 k-points): 8 s on 4 vCPUs (AMD EPYC).", "Our DFT code, r²SCAN DFPT Γ-point phonons, permittivity and Born charges with their ground state (10 atoms, 96 k-points, further k-points of its own for the field's response): 28 s on 16 vCPUs (AMD EPYC).", "pydefect, finite-size charge corrections, 21 runs: 2 to 3 s each on 4 vCPUs, summing to 50 s.", "Its runs, timed or not, include those on the perfect crystal, and any on an element, but not those behind its hull of competing phases."]}}